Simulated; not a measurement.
{"formula": "AuInSn", "space_group": "P-1", "property": "orbital make-up of the electronic states", "method": {"name": "r²SCAN, with Löwdin's projections of the states", "program": "our DFT code", "known_error": "In our tests on 61 crystals, our DFT code and VASP agreed within 0.05 eV on a centre and 1 point on a share nine times in ten, but another choice of orbitals often changes a share by 10 to 60% of itself, and typically moves a centre by 0.1 eV, or by 0.3 for an early metal's d and 0.7 for a metal's p."}, "notes": ["Our DFT code projects the states on free atoms' orbitals, made orthogonal by Löwdin's method, and our own script averages over energy, so counts and shares are approximate.", "A shell's centre is the mean energy of the middle 80% of its filled states, over all its element's atoms, and its marks are the means around their 10% and 90% points. Its count includes its share of the bonds, so a formally empty shell has one too.", "Energies are from the Fermi level, and states are counted down to −12 eV, or −17 for In 5s, In 5p, Sn 5s and Sn 5p. A shell may have gaps between its marks, so its centre is a mean and needn't be a level. Weight in a distant band can pull a mark far out, and the centre too.", "Densities of states are of both spins, and are converged to about 5%, except beside narrow peaks and in dips. Those at the Fermi level are averaged over about 0.1 eV, so beside a steep edge they take in its tail.", "The rest of the states lies in shells that aren't named, such as most elements' outer s, or in no orbital, as between the atoms. Most metals' empty p shells aren't projected on, so their neighbours' counts and shares take in part of that weight.", "These states are calculated without spin–orbit coupling, which would split Au 5d, In 5p and Sn 5p.", "The remaining notes are on the crystal's structure and ground state.", "r²SCAN puts grey tin, the reference for Sn, about 0.1 eV per atom too far below white tin, the metal (against the real difference in Mehl et al., arXiv:2010.07168). So a metal's formation energy can be about 0.1 eV too high for each Sn atom, as our fit to measured intermetallics also finds, with a wide scatter. That changes its energy above the hull only where elemental Sn is a competing phase."], "caution": "The crystal's structure or ground state is in some doubt; see the notes after the results.", "structure": {"cell": {"a": 4.362, "b": 5.325, "c": 7.022, "alpha": 78.22, "beta": 72.57, "gamma": 67.37}, "sites": [["Au", "2i", 0.1513, 0.3824, 0.3126], ["In", "2i", 0.4061, 0.7998, 0.3843], ["Sn", "2i", 0.1777, 0.7242, 0.9325]], "relaxed_in": "r²SCAN", "starting_structure": "a calculated one from the Alexandria database"}, "values": {"filled_shells": {"Au 5d": {"electrons_per_atom": 9.6, "centre_eV": -5.28, "lower_mark_eV": -6.4, "upper_mark_eV": -3.8}, "In 5s": {"electrons_per_atom": 1.4, "centre_eV": -4.88, "lower_mark_eV": -8.3, "upper_mark_eV": -1.0}, "In 5p": {"electrons_per_atom": 1.9, "centre_eV": -3.91, "lower_mark_eV": -8.5, "upper_mark_eV": -0.7}, "Sn 5s": {"electrons_per_atom": 1.6, "centre_eV": -7.21, "lower_mark_eV": -10.3, "upper_mark_eV": -1.9}, "Sn 5p": {"electrons_per_atom": 2.5, "centre_eV": -3.66, "lower_mark_eV": -8.0, "upper_mark_eV": -0.8}}, "states_at_the_fermi_level_per_eV_per_atom": 0.29, "mean_states_per_eV_per_atom_in_ranges_from_the_fermi_level": {"−1.5 to 0 eV": 0.37, "−0.3 to 0 eV": 0.3, "0 to 0.3 eV": 0.31, "0 to 1.5 eV": 0.39}, "shares_at_the_fermi_level_percent": {"Sn 5p": 30, "In 5p": 26, "In 5s": 14, "Sn 5s": 12, "Au 5d": 9, "the rest": 9}, "states_at_the_fermi_level_per_eV_per_atom_of_its_element": {"Au 5d": 0.077, "In 5s": 0.12, "In 5p": 0.23, "Sn 5s": 0.11, "Sn 5p": 0.25}}, "ground_state": {"method": "r²SCAN", "program": "our DFT code", "energy_above_hull_meV_per_atom": 85, "magnetic_order": "none"}, "notes_on_the_results": {"notes": ["Within 1.5 eV of the Fermi level the density of states, per eV and atom and averaged over about 0.1 eV, is highest (0.48) at −1.25 eV. Within 1.5 eV of the Fermi level it is lowest (0.29) at the Fermi level.", "The remaining notes are on the crystal's structure and ground state.", "Started from a learned potential's guess instead, DFT relaxes the crystal into another form, with space group P-1 and 25.35 Å³ per atom, which is 37 meV per atom lower.", "Another structure of this formula, one from Alexandria in space group P4_2/mmc, lies 66 meV per atom below the crystal."]}, "run_times": {"this_property": ["Our DFT code, r²SCAN single point with density of states (6 atoms, 378 k-points, 2,380-point k-mesh for the density of states): 62 s on 16 vCPUs (Intel Xeon)."]}}